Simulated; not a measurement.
{"formula": "K2CdSb2", "space_group": "C2/m", "property": "band gap", "method": {"name": "HSE06, without phonons or spin–orbit coupling, but for the values that name the coupling", "program": "dft", "known_error": "In our tests HSE06 closed several narrow gaps, of up to 0.3 eV, and an optical one of 0.75 eV. A zero can also be false where the real crystal has a lower symmetry."}, "caution": "The crystal's structure or ground state is in some doubt; see the notes after the results.", "structure": {"cell": {"a": 12.094, "b": 5.228, "c": 12.021, "beta": 120.07}, "sites": [["K", "4i", 0.0113, 0, 0.1869], ["K", "4i", 0.1835, 0, 0.602], ["Cd", "4i", 0.2878, 0, 0.1475], ["Sb", "4i", 0.3614, 0, 0.9473], ["Sb", "4i", 0.484, 0, 0.6111]], "relaxed_in": "r²SCAN+rVV10", "starting_structure": "a calculated one from the Alexandria database"}, "values": {"band_gap_eV": 0.0, "band_gap_with_spin_orbit_eV": 0.0}, "ground_state": {"method": "r²SCAN+rVV10", "program": "dft", "energy_above_hull_meV_per_atom": 45, "band_gap_eV": 0.0, "band_gap_with_spin_orbit_eV": 0.0, "magnetic_order": "none"}, "notes_on_the_results": {"notes": ["The bands touch, cross or nearly do, so any gap is under 0.05 eV.", "The band edges aren't followed once the gap has closed, so how far the bands overlap or have crossed is unknown.", "When HSE06 is made self-consistent with spin–orbit coupling, any gap is still under 0.05 eV.", "The remaining notes are on the crystal's structure and ground state.", "The ground state's bands, in r²SCAN+rVV10, touch or overlap only slightly, and that functional can close a real gap."]}, "run_times": {"this_property": ["HSE06 single point with band energies, 2 runs (10 atoms, 60 k-points): 22 s (bands at 5 k-points) and 28 s (bands at 6 k-points) on 16 vCPUs (AMD EPYC).", "HSE06+SOC single point with band energies, 3 runs (10 atoms, 60 k-points): from 4.0 min (bands at 4 k-points) to 5.0 min (bands at 8 k-points) on 32 vCPUs (Intel Xeon), summing to 14 min.", "Together these used 7.6 vCPU-hours."]}}